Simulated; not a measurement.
{"formula": "La2AgInSe5", "space_group": "Cmc2_1", "property": "electric field gradients and quadrupole couplings", "method": {"name": "r²SCAN+rVV10", "program": "dft", "known_error": "In our tests on 74 crystals, 83 quadrupole couplings of various elements lay typically 10% from the measured ones, and within 25% four times in five, though small ones can be far off."}, "notes": ["The gradients are for atoms at rest. Vzz is the tensor's principal value of largest size. A coupling is the size of eQVzz/h, for the isotope's tabulated quadrupole moment Q (Stone, IAEA, INDC(NDS)-0833, 2021). A site's number counts its element's sites in the structure's order.", "Spin–orbit coupling is left out, which can move the gradients at and beside In. In our tests it moved some heavy elements' by next to nothing, and Bi's in Bi₂Se₃ by over half.", "The remaining notes are on the crystal's structure and ground state.", "r²SCAN+rVV10 puts Cu's and Ag's filled d levels too high, so such a compound's gap is typically 0.6 to 1.1 eV too narrow, and can close."], "caution": "The crystal's structure or ground state is in some doubt; see the notes after the results.", "structure": {"cell": {"a": 4.212, "b": 18.125, "c": 11.885}, "sites": [["Ag", "4a", 0, 0.2256, 0], ["La", "4a", 0, 0.1151, 0.2939], ["La", "4a", 0, 0.1272, 0.6722], ["In", "4a", 0, 0.4095, 0.469], ["Se", "4a", 0, 0.031, 0.0597], ["Se", "4a", 0, 0.2966, 0.3279], ["Se", "4a", 0, 0.3048, 0.6509], ["Se", "4a", 0, 0.3682, 0.9857], ["Se", "4a", 0, 0.486, 0.2734]], "relaxed_in": "r²SCAN+rVV10", "starting_structure": "a calculated one from the Alexandria database"}, "values": {"sites": {"Ag": {"Vzz_1e21_V_per_m2": -2.66, "asymmetry": 0.71}, "La1": {"Vzz_1e21_V_per_m2": 5.31, "asymmetry": 0.71, "isotope": "139La", "quadrupole_coupling_size_MHz": 26.4, "highest_NQR_line_MHz": 5.36}, "La2": {"Vzz_1e21_V_per_m2": 6.48, "asymmetry": 0.25, "isotope": "139La", "quadrupole_coupling_size_MHz": 32.3, "highest_NQR_line_MHz": 6.88}, "In": {"Vzz_1e21_V_per_m2": 3.45, "asymmetry": 0.6, "Vzz_axis": "towards a neighbouring Se", "isotope": "115In", "quadrupole_coupling_size_MHz": 64.5, "highest_NQR_line_MHz": 10.4}, "Se1": {"Vzz_1e21_V_per_m2": -19.7, "asymmetry": 0.47}, "Se2": {"Vzz_1e21_V_per_m2": 14.8, "asymmetry": 0.54}, "Se3": {"Vzz_1e21_V_per_m2": -4.04, "asymmetry": 0.72}, "Se4": {"Vzz_1e21_V_per_m2": 2.51, "asymmetry": 0.14}, "Se5": {"Vzz_1e21_V_per_m2": 6.92, "asymmetry": 0.29}}}, "ground_state": {"method": "r²SCAN+rVV10", "program": "dft", "energy_above_hull_meV_per_atom": 31, "magnetic_order": "none"}, "notes_on_the_results": {"notes": ["By Löwdin's projections, In's p orbital along the axis of Vzz holds 0.58 electrons, and the two across it 0.58 each on average. These counts move charge from anions to cations, so they compare only between sites with like neighbours, and to about 0.03 electron. In our tests an imbalance of under 0.2 electron followed the gradient poorly.", "The remaining notes are on the crystal's structure and ground state.", "The crystal lies 31 meV per atom above another structure of this formula, one built by analogy with a form of La₂CuInSe₅, in space group Pnma."]}, "run_times": {"this_property": ["r²SCAN+rVV10 single point with electric field gradients (18 atoms, 80 k-points): 38 s on 16 vCPUs (Intel Xeon).", "r²SCAN+rVV10 single point (18 atoms, 80 k-points): 55 s on 16 vCPUs (Intel Xeon).", "Together these used 25 vCPU-minutes."]}}